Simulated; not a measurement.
{"formula": "Ba8Ag2Ga", "space_group": "C2/m", "property": "relaxed structure and formation energy", "method": {"name": "r²SCAN", "program": "dft", "known_error": "On alloys and other crystals with few anions or none in our tests, it missed measured formation enthalpies by 0.05 eV per atom and volumes by 1.5% on average. Its competing phases and elements may have used any of our builds. Put on one zero, their energies agreed within 0.13 meV per atom in nine of ten, but about one magnetic run in fifty ended in another state."}, "notes": ["A learned potential took the relaxation's first steps, and DFT finished it. No distortion of lower symmetry was looked for, except any that an order of spins or orbitals brings, so the crystal may be unstable against one.", "The hull is built from a list of measured and predicted phases of these elements, in the same method. Most of those were relaxed by a learned potential and then loosely by DFT, which in a few left the potential's cell as it was.", "In our tests the cohesive energies of 22 transition metals missed by 0.4 eV per atom on average, and a compound carries its elements' errors in proportion.", "The states at the Fermi level are averaged over about 0.1 eV.", "A label such as Ba1 counts that element's sites, in the structure's order.", "The formation energy is relative to bcc Ba, fcc Ag and α-Ga.", "Our list of phases has no other structure of this formula, so none was compared.", "r²SCAN can give a metal moments that are too large, or that the real one lacks, and can choose the wrong order."], "caution": "Some of these results are doubtful; see the notes after them.", "structure": {"cell": {"a": 21.416, "b": 5.887, "c": 8.167, "beta": 104.58}, "sites": [["Ba", "4i", 0.0893, 0, 0.4277], ["Ba", "4i", 0.166, 0, 0.9673], ["Ba", "4i", 0.2904, 0, 0.6658], ["Ba", "4i", 0.4621, 0, 0.1886], ["Ag", "4i", 0.3084, 0, 0.2727], ["Ga", "2a", 0, 0, 0]], "relaxed_in": "r²SCAN", "before_relaxation": {"source": "a calculated one from the Alexandria database", "space_group": "C2/m", "cell": {"a": 21.393, "b": 5.884, "c": 8.24, "beta": 105.46}, "sites": [["Ba", "4i", 0.0885, 0, 0.4307], ["Ba", "4i", 0.165, 0, 0.9678], ["Ba", "4i", 0.2917, 0, 0.6714], ["Ba", "4i", 0.4647, 0, 0.1942], ["Ag", "4i", 0.3107, 0, 0.2768], ["Ga", "2a", 0, 0, 0]]}}, "values": {"formation_energy_eV_per_atom": -0.144, "energy_above_hull_meV_per_atom": 44, "cohesive_energy_eV_per_atom": 2.41, "band_gap_eV": 0.0, "states_at_fermi_level_per_eV_per_atom": 0.83, "unenhanced_sommerfeld_coefficient_mJ_per_K2_per_mol_of_atoms": 1.95, "density_g_per_cm3": 4.61, "volume_Å3_per_atom": 45.29, "magnetic_order": "ferrimagnetic", "kind_of_order_is_decided_in_this_method": true, "net_moment_μB_per_formula_unit": 0.22, "dimensions_of_bonding": 3, "is_polar": false, "nearest_neighbours_Å": {"Ba–Ag": 3.33, "Ba–Ga": 3.51}, "neighbours": {"Ba1": "1 Ga at 3.53 Å, 2 Ag at 4.09 Å and 8 Ba at 4.11 to 4.47 Å", "Ba2": "3 Ag (1 at 3.42 and 2 at 3.65 Å), 1 Ga at 3.63 Å and 9 Ba at 4.01 to 4.57 Å", "Ba3": "3 Ag (1 at 3.33 and 2 at 3.73 Å) and 8 Ba at 4.06 to 4.26 Å", "Ba4": "2 Ga at 3.51 Å, 1 Ag at 3.53 Å and 5 Ba (1 at 3.83, 2 at 4.01 and 2 at 4.15 Å)", "Ag": "9 Ba at 3.33 to 4.09 Å", "Ga": "8 Ba (4 at 3.51, 2 at 3.53 and 2 at 3.63 Å) [cube]"}, "lowest_mixture_of_other_formulas": [{"formula": "Ba", "share_of_atoms": 0.442}, {"formula": "BaAg", "space_group": "Pnma", "share_of_atoms": 0.364, "formation_energy_eV_per_atom": -0.267, "structure_is_from": "the Materials Project"}, {"formula": "Ba8Ga7", "space_group": "P2_13", "share_of_atoms": 0.195, "formation_energy_eV_per_atom": -0.468, "structure_is_from": "the Materials Project"}], "energy_above_that_mixture_meV_per_atom": 44}, "notes_on_the_results": {"notes": ["In its magnetic order, a distortion shifts atoms by up to 0.02 Å, which is averaged out in the structure that is given."]}, "run_times": {"relaxation_and_ground_state": ["The learned potential PET-MAD, first guess at the structure, which DFT may not use (11 atoms): 14 s on 4 vCPUs (AMD EPYC).", "r²SCAN single point, 2 runs (11 atoms): 21 s (72 k-points, light settings) and 49 s (24 k-points, spin-polarised) on 4 vCPUs (Intel Xeon).", "r²SCAN single point, 10 runs (spin-polarised, light settings): from 17 s (11 atoms, 72 k-points) to 3.6 min (44 atoms, 24 k-points) on 16 vCPUs (AMD EPYC), summing to 12 min.", "r²SCAN relaxation, 5 runs (spin-polarised): from 58 s (11 atoms, 200 k-points, 2 steps) to 4.6 min (22 atoms, 60 k-points, 7 steps) on 16 vCPUs (AMD EPYC), summing to 11 min.", "r²SCAN single point with band energies (22 atoms, 100 k-points, bands at 98 k-points, spin-polarised): 4.1 min on 16 vCPUs (AMD EPYC).", "Together these used 7.3 vCPU-hours."]}}